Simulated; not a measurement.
{"formula": "PbBeGeO4", "space_group": "Cm", "property": "refractive index and optical absorption", "method": {"name": "r²SCAN with spin–orbit coupling, by independent particles, with the shift that would give HSE06's gap without the coupling, and without excitons, local fields or phonons", "program": "dft", "known_error": "In our tests it missed 15 measured gaps of compounds of Tl, Pb or Bi by 0.4 eV on average, mostly too low, and eight refractive indices were 4% too high."}, "notes": ["Each transition is smeared by 0.1 eV, which limits how well an onset is placed.", "The remaining notes are on the crystal's structure and ground state.", "The gap in r²SCAN is typically 20 to 30% too narrow, by our tests.", "With spin–orbit coupling a gap in r²SCAN is usually too narrow, so it needn't be nearer the real one than the gap without."], "values": {"refractive_index_at_long_wavelengths": 1.94, "electronic_permittivity": 3.76, "refractive_index_at_589_nm": 1.99, "refractive_index_at_589_nm_by_polarisation": {"along a": 1.96, "perpendicular to the ab plane": 1.99, "along b": 2.01}, "birefringence_at_long_wavelengths": 0.035, "birefringence_at_589_nm": 0.045, "abbe_number": 27, "onset_of_direct_absorption_at_1_per_μm_eV": 4.81, "onset_above_band_gap_eV": 0.04, "onset_of_direct_absorption_at_10_per_μm_eV": 4.92, "direct_absorption_at_589_nm_per_μm": 0, "efficiency_of_an_ideal_solar_cell_0.5_μm_thick_by_direct_absorption_percent": 0.0}, "structure": {"cell": {"a": 8.621, "b": 5.358, "c": 4.897, "beta": 123.11}, "sites": [["Pb", "2a", 0, 0, 0], ["Be", "2a", 0.255, 0, 0.7236], ["Ge", "2a", 0.502, 0, 0.4703], ["O", "2a", 0.29, 0, 0.0844], ["O", "2a", 0.4576, 0, 0.7773], ["O", "4b", 0.1272, 0.2349, 0.4943]], "relaxed_in": "r²SCAN", "starting_structure": "a calculated one, made by putting other elements into a structure from the Materials Project or the Crystallography Open Database and relaxing it with the learned potential PET-OMat"}, "ground_state": {"method": "r²SCAN", "program": "dft", "energy_above_hull_meV_per_atom": 19, "magnetic_order": "none"}, "notes_on_the_results": {"notes": ["Every transition is moved up by 0.75 eV, which without the coupling would make the least direct gap 5.23 eV, as in HSE06. The coupling narrows r²SCAN's least direct gap by 0.41 eV, to 4.07 eV, which the shift makes 4.81 eV. It narrows r²SCAN's band gap by 0.38 eV, and the same change turns the 5.16 eV in HSE06 into 4.78 eV.", "The polarisations' onsets lie close together: their spread, from where one reaches 1 per μm to where all do, is 0.02 eV.", "Up to 12 eV, the mean ε₂, smoothed by 0.1 eV, has peaks of 3.9 at 5.6 eV, 4.3 at 6.7 eV, 4.3 at 7.6 eV and 3.1 at 11.5 eV.", "Without the coupling, by the same functional and shift, absorption would reach 1 per μm at 5.23 eV, which is 0.07 eV above its band gap of 5.16 eV; the spread between polarisations would be 0.31 eV; the index at 589 nm would be 1.96; the Abbe number would be 31.0; a film's efficiency would be 0.0%."]}, "run_times": {"this_property": ["r²SCAN single point (7 atoms, 105 k-points): 7 s on 4 vCPUs (Intel Xeon).", "HSE06 single point with band energies (7 atoms, 60 k-points, bands at 6 k-points): 15 s on 16 vCPUs (Intel Xeon).", "r²SCAN+SOC single point with band energies (7 atoms, 105 k-points, with a search for the band edges over many further k-points): 11 s on 16 vCPUs (Intel Xeon).", "r²SCAN+SOC single point with independent-particle optics (7 atoms, 150 k-points, 9,600-point k-mesh for the optics, 98 bands): 10 min on 16 vCPUs (Intel Xeon).", "r²SCAN single point with independent-particle optics (7 atoms, 150 k-points, 9,600-point k-mesh for the optics, 49 bands): 1.8 min on 16 vCPUs (Intel Xeon).", "r²SCAN single point with independent-particle optics (7 atoms, 192 k-points, 49 bands, k·p interpolation between the k-points): 26 s on 4 vCPUs (Intel Xeon).", "Together these used 3.4 vCPU-hours."]}}